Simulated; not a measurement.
{"formula": "La2NiP2", "space_group": "P6_3/mmc", "property": "band gap", "method": {"name": "HSE06, without phonons or spin–orbit coupling", "program": "dft", "known_error": "In our tests HSE06 closed several narrow gaps, of up to 0.3 eV, and an optical one of 0.75 eV. A zero can also be false where the real crystal has a lower symmetry."}, "values": {"band_gap_eV": 0.0}, "structure": {"cell": {"a": 4.121, "c": 15.273}, "sites": [["La", "4f", "1/3", "2/3", 0.6178], ["Ni", "2b", 0, 0, 0.25], ["P", "2a", 0, 0, 0], ["P", "2c", "1/3", "2/3", 0.25]], "relaxed_in": "r²SCAN", "starting_structure": "a calculated one from the Alexandria database"}, "ground_state": {"method": "r²SCAN", "program": "dft", "energy_above_hull_meV_per_atom": 30, "band_gap_eV": 0.0, "magnetic_order": "none"}, "notes_on_the_results": {"notes": ["The valence and conduction bands overlap, by at least 0.64 eV."]}, "run_times": {"this_property": ["HSE06 single point with band energies (10 atoms, 98 k-points, bands at 2 k-points): 88 s on 16 vCPUs (AMD EPYC)."]}}